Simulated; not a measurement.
{"formula": "Fe3Co", "space_group": "Fm-3m", "property": "lattice thermal conductivity", "of": {"temperature_K": 300}, "method": {"name": "the phonons' Boltzmann equation with three-phonon, four-phonon and isotope scattering but none by electrons or spins, and wave-like tunnelling between branches, on forces from r²SCAN", "program": "The DFT code, phono3py 4.13 and FourPhonon 1.3, with our own scripts for the force constants", "known_error": "In our test on six metals, against the lattice's part in published calculations that have the electrons' scattering, three came within 15% and three were about 2 to 4 times too high, and four carbides and nitrides that we checked for their high values were 4 to 9 times too high."}, "notes": ["The conductivity is the ordered model's. Scattering by disorder is left out, so the disordered alloy's may be several times lower, above all where it mixes unlike masses.", "The conductivity is a mean over directions, for the perfect lattice as it is at 0 K, whether or not that survives to this temperature.", "The force constants were fitted to the forces in 72 randomly displaced supercells, without the long-range forces of Born charges, which need a gap.", "The forces are those of the ferromagnetic state that was calculated, at 0 K. Heat that the spins carry is left out, and so is their scattering of phonons. That scattering would lower the lattice's part, above all where the spins are disordered.", "In r²SCAN the crystal has no gap, or one of under 0.1 eV. Heat that electrons carry, which is most of a good metal's, is left out, and so is their scattering of phonons. In our test, InAs, InSb and black phosphorus, whose calculated gaps are under 0.1 eV, came within 13% of their measured conductivities. Cu, TiC and θ-TaN came within 15% of the lattice's part in published calculations that have that scattering, but W was 4 times as high. Al was about 2 to 3.5 times as high as published even without it. TiN, HfN, TaC and NbC, which were checked for their high values, were 4 to 9 times as high as published lattice parts.", "The strongest bonds set the cubic forces' share, which says little of a loosely held atom.", "The carriers' medians are weighted by the heat that each mode carries, and that of the free path needn't be the product of the other two. These medians follow whichever modes still carry the heat, so more scattering can raise them.", "Branches are counted from the lowest at each wavevector.", "The phonons' mesh has 3,375 wavevectors, and a listed mode's share of the heat is that of all its equivalent wavevectors together. The modes nearest Γ also stand for the longer waves that the mesh misses, so their shares, and those of the lowest frequencies, depend on the mesh. The four-phonon rates are sampled at random, so the lifetime and share of a mode that is scattered mostly that way can be far off.", "Tunnelling between branches is in the conductivity, and is left out of the shares of the heat and of the medians. Tunnelling isn't calculated again for any figure in grains, with one isotope or without four-phonon scattering.", "The grains' walls are taken to scatter every phonon.", "The heat capacity and the diffusivity too are the vibrations' alone.", "The supercells' electrons are smeared by 0.2 eV, which weakens any anomaly that comes from the Fermi surface.", "Wavevectors q are in the reciprocal axes of the conventional cell.", "The remaining notes are on the crystal's structure and ground state.", "r²SCAN puts the magnetic metals Cr, Fe and Co too low in energy beside many of their compounds, so one that has been made can seem unstable, most of all where that element is among its competing phases.", "r²SCAN can give a metal moments that are too large, or that the real one lacks, and can choose the wrong order."], "caution": "Some of these results are doubtful; see the notes after them.", "values": {"conductivity_W_per_m_K": 89, "isotopically_pure_conductivity_W_per_m_K": 96, "conductivity_in_100_nm_grains_W_per_m_K": 54, "lattice_thermal_diffusivity_mm2_per_s": 27, "isochoric_heat_capacity_MJ_per_m3_K": 3.25, "heat_carriers": {"median_free_path_nm": 56, "median_speed_km_per_s": 2.9, "median_lifetime_ps": 17, "percent_of_heat_capacity_that_carries_half_the_heat": 14}, "frequency_below_which_heat_is_carried_cm-1": {"50%": 187, "90%": 254}, "percent_of_heat_by_frequency_cm-1": {"0 to 50": 7, "50 to 100": 7, "100 to 150": 17, "150 to 200": 26, "200 to 250": 31, "250 to 300": 12}, "percent_of_heat_by_branch": {"1": 17, "2": 18, "3": 20, "4": 7, "5": 9, "6": 9, "7 to 12": 21}, "modes_that_carry_the_most_heat": [{"branch": 3, "at": "q = (2/15, 0, 0)", "equivalent_wavevectors": 6, "frequency_cm-1": 46, "speed_km_per_s": 5.9, "lifetime_ps": 140, "percent_of_heat": 1.4}, {"branch": 3, "at": "q = (1/15, 1/15, 1/15)", "equivalent_wavevectors": 8, "frequency_cm-1": 45, "speed_km_per_s": 6.6, "lifetime_ps": 68, "percent_of_heat": 1.2}, {"branch": 3, "at": "q = (2/5, 4/15, 2/15)", "equivalent_wavevectors": 48, "frequency_cm-1": 177, "speed_km_per_s": 5.3, "lifetime_ps": 15, "percent_of_heat": 0.9}, {"branch": 3, "at": "q = (1/5, 1/15, 1/15)", "equivalent_wavevectors": 24, "frequency_cm-1": 81, "speed_km_per_s": 6.2, "lifetime_ps": 22, "percent_of_heat": 0.8}, {"branch": 3, "at": "q = (7/15, 1/5, 1/15)", "equivalent_wavevectors": 48, "frequency_cm-1": 178, "speed_km_per_s": 5.2, "lifetime_ps": 15, "percent_of_heat": 0.8}, {"branch": 3, "at": "q = (1/3, 1/5, 1/15)", "equivalent_wavevectors": 48, "frequency_cm-1": 143, "speed_km_per_s": 5.7, "lifetime_ps": 12, "percent_of_heat": 0.8}, {"branch": 2, "at": "q = (1/15, 1/15, 1/15)", "equivalent_wavevectors": 8, "frequency_cm-1": 23, "speed_km_per_s": 3.3, "lifetime_ps": 140, "percent_of_heat": 0.7}, {"branch": 1, "at": "q = (1/15, 1/15, 1/15)", "equivalent_wavevectors": 8, "frequency_cm-1": 23, "speed_km_per_s": 3.3, "lifetime_ps": 140, "percent_of_heat": 0.7}], "heat_capacity_weighted_anharmonic_linewidth_percent_of_frequency": 0.2, "cubic_forces_at_classical_thermal_displacements_percent_of_harmonic": 11, "four_phonon_percent_of_heat_carrying_phonons_scattering": 17, "tunnelling_percent_of_conductivity": 1}, "structure": {"cell": {"a": 5.676}, "sites": [["Fe", "4a", 0, 0, 0], ["Fe", "8c", 0.25, 0.25, 0.25], ["Co", "4b", 0.5, 0.5, 0.5]], "relaxed_in": "r²SCAN", "starting_structure": "an ordered model of a disordered alloy, made by putting other elements into a structure from the Materials Project or the Crystallography Open Database and relaxing it with the learned potential PET-OMat"}, "ground_state": {"method": "r²SCAN", "program": "dft", "energy_above_hull_meV_per_atom": 17, "magnetic_order": "ferromagnetic"}, "notes_on_the_results": {"notes": ["Its phonons live so long that scattering by electrons, which is left out, may well dominate. So the conductivity may be several times too high, and fall too fast with temperature.", "The conductivity would be 36% higher without four-phonon scattering, and 21% lower in the relaxation-time approximation. The rise without four-phonon scattering is more than those collisions' share suggests, partly since it rests on modes with little other scattering, which are sampled coarsely.", "Our own correction for the longest sound waves, which phono3py's mesh samples poorly, gives 2% of the conductivity.", "A separate calculation of its harmonic spectrum, by frozen waves, found no imaginary mode at its own wavevectors.", "The remaining notes are on the crystal's structure and ground state.", "Another structure of this formula, one from the Materials Project in space group P4/mmm, lies 11 meV per atom below the crystal."]}, "run_times": {"this_property": ["Drawing of randomly displaced supercells: 1 s on 4 vCPUs (Intel Xeon).", "r²SCAN single point, 76 runs (spin-polarised): from 16 s (16 atoms, 100 k-points) to 2.0 min (32 atoms, 120 k-points) on 16 vCPUs, summing to 55 min.", "phono3py and FourPhonon, phonon Boltzmann transport with three-phonon scattering and randomly sampled four-phonon processes, after a fit of force constants to given forces (4 atoms, 3,375 three-phonon q-points): 93 s on 16 vCPUs (Intel Xeon).", "Together these used 15 vCPU-hours."]}}